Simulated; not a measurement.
{"series": "cyclo[CCHCHCHCH]* → cyclo[CCCHCHCH]* + H* on PtSi(011)", "what_changes": "the layer that covers the face", "about": "These values are gathered from the members' own records, and the series may have further members that aren't given here. A pair of members is compared in the methods that have both. The methods disagree on it if two put it in opposite orders, each by more than any stated margin, and it's otherwise too close to tell if one is within that margin. Signs are counted likewise. A percentage is null where the mean size is within the margin. Agreement between methods doesn't show that they're right.", "quantities": [{"quantity": "the top above the reactants, in eV", "methods_and_checks": ["Plane-wave PAW DFT. rev-vdW-DF2 made the structures and vibrations, from starts that learned potentials proposed, and r²SCAN+rVV10, optB88-vdW and RPBE are single points on those structures. optB88-vdW is close kin to rev-vdW-DF2, so their agreement shows little. RPBE has no dispersion, so it binds large fragments too weakly, to the slab and to each other. A star marks what is adsorbed. Energies are electronic, with no zero-point energy unless they say so. PET-MAD ran with D3 dispersion. A covered cell keeps its whole layer, and no barrier to getting through that is counted. Against 15 barriers of small molecules on Ru, Rh, Ir and NiAl, derived from measurements (three are those of functionals that match molecular beams, one of them RPBE), the mean absolute error was 0.41 eV (46% of the mean size) in rev-vdW-DF2, 0.50 (55%) in r²SCAN+rVV10, 0.35 (39%) in optB88-vdW and 0.16 (18%) in RPBE. On average rev-vdW-DF2 put the 7 from the gas 0.56 eV (77%) too low, the 5 splittings on the surface 0.29 eV (31%) too low and the 3 recombinations 0.28 eV (22%) too high. In rev-vdW-DF2, 29 differences between them of over 0.2 eV (0.87 on average) were 58% off, and 86% had the right sign. So rev-vdW-DF2 missed our pass mark (0.2 eV and 25%, with differences under 50% off and 85% right in sign). RPBE met it. Trends between faces are barely tested. No measured case had a halogen, a precursor or a large ligand, or was on Mo or a silicide. That check is of clean faces. Among spectators only two values were checked, water's binding among O on Ru and CO's barrier to burning among O on Rh (with 0.44 of a layer, against the measured 0.5), and the mean absolute error was 0.18 eV (20% of the mean size) in rev-vdW-DF2, 0.33 (37%) in r²SCAN+rVV10, 0.18 (21%) in optB88-vdW and 0.27 (30%) in RPBE. These are too few for a pass."], "members": [{"member": "none", "rev-vdW-DF2": 1.33, "r²SCAN+rVV10": 1.39, "optB88-vdW": 1.39, "RPBE": 1.26}, {"member": "Pt*, 20 in the cell, or 12.7 a nm²", "note": "Its own record lists doubts. ", "rev-vdW-DF2": 1.08, "r²SCAN+rVV10": 0.94, "optB88-vdW": 1.04, "RPBE": 1.03}], "agreement": {"margin": 0.05, "all methods but RPBE": {"on_each_member's_sign": {"agree": 2, "disagree": 0}, "on_each_pair's_order": {"agree": 1, "disagree": 0}}, "all methods": {"on_each_member's_sign": {"agree": 2, "disagree": 0}, "on_each_pair's_order": {"agree": 1, "disagree": 0}}, "r²SCAN+rVV10 against rev-vdW-DF2": {"on_each_member's_sign": {"agree": 2, "disagree": 0}, "on_each_pair's_order": {"agree": 1, "disagree": 0}, "mean_difference": -0.04, "mean_absolute_difference_as_percent_of_the_mean_size": 8.3, "mean_absolute_difference_in_changes_between_members_as_percent_of_their_mean_size": 80.0}, "optB88-vdW against rev-vdW-DF2": {"on_each_member's_sign": {"agree": 2, "disagree": 0}, "on_each_pair's_order": {"agree": 1, "disagree": 0}, "mean_difference": 0.01, "mean_absolute_difference_as_percent_of_the_mean_size": 4.1, "mean_absolute_difference_in_changes_between_members_as_percent_of_their_mean_size": 40.0}, "RPBE against rev-vdW-DF2": {"on_each_member's_sign": {"agree": 2, "disagree": 0}, "on_each_pair's_order": {"agree": 1, "disagree": 0}, "mean_difference": -0.06, "mean_absolute_difference_as_percent_of_the_mean_size": 5.0, "mean_absolute_difference_in_changes_between_members_as_percent_of_their_mean_size": 8.0}}}]}